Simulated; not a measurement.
{"formula": "Au3ZnAl", "space_group": "Cmcm", "property": "relaxed structure and formation energy", "method": {"name": "r²SCAN", "program": "dft", "known_error": "On alloys and other crystals with few anions or none in our tests, it missed measured formation enthalpies by 0.05 eV per atom and volumes by 1.5% on average. Its competing phases and elements may have used any of our builds. Put on one zero, their energies agreed within 0.13 meV per atom in nine of ten, but about one magnetic run in fifty ended in another state."}, "notes": ["DFT took every step of the relaxation. No distortion of lower symmetry was looked for, except any that an order of spins or orbitals brings, so the crystal may be unstable against one.", "The values with spin–orbit coupling rest on a further run, with no atom moved. All the others leave it out.", "The hull is built from a list of measured and predicted phases of these elements, in the same method. Most of those were relaxed by a learned potential and then loosely by DFT, which in a few left the potential's cell as it was.", "In our tests the cohesive energies of 22 transition metals missed by 0.4 eV per atom on average, and a compound carries its elements' errors in proportion.", "The states at the Fermi level are averaged over about 0.1 eV.", "A label such as Au1 counts that element's sites, in the structure's order.", "The formation energy is relative to fcc Au, hcp Zn and fcc Al.", "Our list of phases has no other structure of this formula, so none was compared."], "caution": "Some of these results are doubtful; see the notes after them.", "structure": {"cell": {"a": 4.43, "b": 16.429, "c": 4.433}, "sites": [["Au", "4c", 0, 0.06, 0.25], ["Au", "4c", 0, 0.2499, 0.25], ["Au", "4c", 0, 0.4396, 0.25], ["Zn", "4c", 0, 0.6515, 0.25], ["Al", "4c", 0, 0.8493, 0.25]], "relaxed_in": "r²SCAN", "before_relaxation": {"source": "a calculated one from the Alexandria database", "space_group": "C2/c", "cell": {"a": 4.298, "b": 17.957, "c": 4.328, "beta": 91.47}, "sites": [["Au", "4e", 0, 0.0603, 0.25], ["Au", "4e", 0, 0.2497, 0.25], ["Au", "4e", 0, 0.4404, 0.25], ["Zn", "4e", 0, 0.652, 0.25], ["Al", "4e", 0, 0.849, 0.25]]}}, "values": {"formation_energy_eV_per_atom": -0.246, "energy_above_hull_meV_per_atom": 42, "cohesive_energy_eV_per_atom": 3.31, "band_gap_eV": 0.0, "states_at_fermi_level_per_eV_per_atom": 0.23, "unenhanced_sommerfeld_coefficient_mJ_per_K2_per_mol_of_atoms": 0.54, "density_g_per_cm3": 14.07, "volume_Å3_per_atom": 16.13, "magnetic_order": "none", "formation_energy_with_spin_orbit_eV_per_atom": -0.256, "band_gap_with_spin_orbit_eV": 0.0, "states_at_fermi_level_with_spin_orbit_per_eV_per_atom": 0.24, "dimensions_of_bonding": 3, "is_polar": false, "nearest_neighbours_Å": {"Au–Al": 2.67, "Au–Zn": 2.67}, "neighbours": {"Au1": "2 Al at 2.67 Å, 2 Zn at 2.68 Å and 9 Au (4 at 2.97, 1 at 3.12 and 4 at 3.13 Å)", "Au2": "4 Zn (2 at 2.74 and 2 at 2.75 Å), 4 Al at 2.75 Å and 6 Au (2 at 3.12 and 4 at 3.13 Å)", "Au3": "2 Al at 2.67 Å, 2 Zn at 2.67 Å and 9 Au at 2.97 to 3.13 Å", "Zn": "8 Au at 2.67 to 2.75 Å and 4 Al at 3.13 Å", "Al": "8 Au (4 at 2.67 and 4 at 2.75 Å) and 4 Zn at 3.13 Å"}, "lowest_mixture_of_other_formulas": [{"formula": "Au7Al4", "space_group": "P2_1/m", "share_of_atoms": 0.55, "formation_energy_eV_per_atom": -0.349, "structure_is_from": "our own calculations"}, {"formula": "AuZn", "space_group": "P2_13", "share_of_atoms": 0.25, "formation_energy_eV_per_atom": -0.232, "structure_is_by_analogy": true}, {"formula": "Au5Zn3", "space_group": "Ibam", "share_of_atoms": 0.2, "formation_energy_eV_per_atom": -0.192, "structure_is_from": "the Materials Project"}], "energy_above_that_mixture_meV_per_atom": 42, "lower_form_from_a_second_start": {"space_group": "Cmcm", "cell": {"a": 4.767, "b": 14.419, "c": 4.73}, "sites": [["Au", "4c", 0, 0.0563, 0.25], ["Au", "4c", 0, 0.2486, 0.25], ["Au", "4c", 0, 0.4409, 0.25], ["Zn", "4c", 0, 0.6473, 0.25], ["Al", "4c", 0, 0.8554, 0.25]]}}, "notes_on_the_results": {"notes": ["The crystal's relaxation began in space group C2/c with 10 atoms in the primitive cell, and ended within 0.03 Å of the higher symmetry of space group Cmcm.", "Started from a learned potential's guess instead, DFT relaxes the crystal into another form, with space group Cmcm and 16.26 Å³ per atom, which is 7 meV per atom lower, and which the energy above the hull doesn't count.", "Neighbours in that form: Au1 has 3 Al (2 at 2.69 and 1 at 2.90 Å), 2 Zn at 2.72 Å and 5 Au (1 at 2.77, 2 at 2.87 and 2 at 2.91 Å). Au2 has 2 Au at 2.77 Å, 4 Zn at 2.80 Å and 4 Al (2 at 2.80 and 2 at 2.84 Å). Au3 has 2 Al at 2.68 Å, 3 Zn (2 at 2.69 and 1 at 2.98 Å) and 5 Au (1 at 2.77, 2 at 2.91 and 2 at 2.92 Å). Zn has 9 Au at 2.69 to 2.98 Å and 1 Al at 3.00 Å. Al has 9 Au at 2.68 to 2.90 Å and 1 Zn at 3.00 Å.", "The other values and the later notes are of the crystal, and not of that form.", "The AuZn in the mixture lies 10 meV per atom below a measured form, which is in space group Pm-3m (COD 1510322).", "No lower state came from starting with parallel spins."]}, "run_times": {"relaxation_and_ground_state": ["The learned potential PET-MAD, first guess at the structure, which DFT may not use (10 atoms): 11 s on 4 vCPUs (Intel Xeon).", "r²SCAN single point, 7 runs (10 atoms): from 17 s (216 k-points, light settings) to 43 s (540 k-points) on 4 vCPUs (Intel Xeon), summing to 3.2 min.", "r²SCAN single point, 2 runs (10 atoms, 192 k-points, spin-polarised, light settings): 4 to 18 s each on 16 vCPUs.", "r²SCAN relaxation, 5 runs (10 atoms): from 5 s (100 k-points, 4 steps) to 53 s (600 k-points, 8 steps) on 16 vCPUs, summing to 90 s.", "r²SCAN single point with band energies (10 atoms, 280 k-points, bands at 262 k-points): 18 s on 16 vCPUs (Intel Xeon).", "r²SCAN single point with density of states (10 atoms, 189 k-points, 1,512-point k-mesh for the density of states): 10 s on 16 vCPUs (AMD EPYC).", "r²SCAN+SOC single point with density of states (10 atoms, 189 k-points, 1,512-point k-mesh for the density of states): 48 s on 16 vCPUs (Intel Xeon).", "Together these used 64 vCPU-minutes."]}}